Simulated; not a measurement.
{"material": "amorphous SiO₂/largely crystalline HfO₂ with an oxide layer of Nb, at 10.9×10¹⁴ cations/cm²", "family": "thinner and thicker dipole layers between amorphous silica and largely crystalline hafnia", "design": {"dopant": "Nb", "codopant": null, "share": 50, "cations": 12}, "added_cations_1e14_per_cm2": {"Nb": 10.88}, "method": "Learned potentials made this structure. NEP89 quenched the two films, and PET-MAD relaxed them, and then, with every mass set to 25 u, melted the middle of the stack at 5000 K, held it at 3200 K for 4.5 ps, cooled it to 1400 K in 9 ps and then to 100 K, and relaxed it. r²SCAN at 500 eV (PAW, Γ point, dipole correction) then relaxed it for up to 12 steps, towards 0.12 eV/Å. Atoms tagged 0 stayed where the potentials put them, and those tagged 2 moved as one body. The undoped stacks' and crystalline oxides' values were calculated beforehand in the DFT code, with the same PAW files. A threshold shift is the vacuum step of a blank, which is the same stack with a layer of HfO₂, less this stack's. The blank's layer has as many cations as this one. What HSE06 adds to the blank is taken from a blank with eight. No cell was tested for whether bonds still join the silica to the hafnia.", "check_against_measurements": "At this dose the method failed its check. With La, Al and Y, mean shifts from the blank were 0.37 V off, where predicting no shift gives 0.29, though the three came out in the measured order. From the stack with no layer, which wasn't the check's zero, they were 0.20 V off. The measured values were interpolated or scaled from other doses, and the other elements and quantities are unchecked at this one. No measured shift was compared for Nb.", "limits": "There is no silicon channel, gate metal or fixed charge, and the layer was put at the interface by hand. The potentials have no explicit long-range electrostatics. PET-MAD's energies favour large dipoles more than r²SCAN's do, so it probably exaggerates differences between layers. The slab's free faces can set its gap. The melt's height is fixed by an assumed volume for each oxide, which the added thickness mostly repeats.", "note": "This is one small glass. Its step scatters from glass to glass by 0.6 to 1.2 V, depending on the layer, so only the mean of many is a prediction. A state's shares are as the DFT code divides it among the atoms, and another division would give other shares.", "zero_of_the_shifts": "The blank only adds HfO₂ to HfO₂, which should shift nothing, yet its vacuum step lies 0.41 ± 0.05 V from that of the stack with no layer, for an unknown cause. So the zero of these shifts is unsure by about that much, and those from the blank were mostly more negative than the measured ones.", "threshold_shift_of_all_cells_V": {"mean": -0.447, "standard_error": 0.063, "cells": 127, "mean_from_the_stack_with_no_layer": -0.03}, "r2SCAN": {"vacuum_step_hafnia_less_silica_eV": -0.53, "slab_gap_eV": 2.126, "highest_filled_state_shares": {"Si": 0.0, "O": 0.95, "Hf": 0.05, "Nb": 0.0}, "lowest_empty_state_shares": {"Si": 0.0, "O": 0.3, "Hf": 0.02, "Nb": 0.68}, "threshold_shift_V": -1.157, "largest_force_left_eV_per_angstrom": 0.107, "dopants": {"Nb": {"effective_coordination_number": 4.95, "oxygen_bond_angstrom": 1.936, "share_of_its_oxygens_on_Si": 0.12, "share_of_its_oxygens_on_Hf": 0.56}}, "Si_O_Si_bridges": 45, "oxygens_on_one_Si": 6, "O_O_bonds": 0}, "structure_from_the_learned_potentials": {"cell_angstrom": [10.5, 10.5, 31.0], "elements": "Si O Si O O O O O O Si O O O O Si Si O Si O Si O O O O Si O Si Si O O Si O O Si Si Si O O O Si O Si O O O Si Si Si Si O O O O O O O O O O O Si Si O O Si O O Si O O O O Hf O O O O O O O O O O O Hf Hf Hf O Hf O O O O O Hf Hf O O Hf O Hf O O O Hf O O O O Hf Hf O O Hf O O O O Hf Hf O O Hf Hf O O Hf O O Hf O O O Hf Hf O O O Hf O Hf O Hf O Nb O O O O O O Nb Nb O O O O O O Nb Nb O Nb O O Nb O O O Nb O O O Nb O O O O Nb O O Nb O O O Nb", "tags": "111010101100101011100001100001100000100110101101111001101110001000011100111121222112111212221112212122221211222122212111211211122111122112212222111111111111111111111111111111111111111111", "positions_angstrom": [[6.165, 9.88, 10.708], [0.687, 10.414, 10.079], [1.737, 9.402, 10.875], [9.895, 1.526, 6.027], [6.28, 2.612, 12.151], [2.95, 8.216, 5.304], [2.261, 10.128, 12.194], [3.954, 6.67, 8.729], [2.665, 5.027, 12.743], [10.465, 2.244, 12.1], [7.539, 0.433, 5.258], [5.524, 9.154, 5.229], [1.224, 7.854, 11.437], [8.316, 4.594, 7.67], [7.588, 8.513, 13.016], [4.426, 3.384, 8.552], [3.613, 2.468, 12.333], [7.229, 4.546, 8.845], [3.093, 3.301, 14.715], [0.412, 2.685, 6.57], [1.203, 8.597, 7.216], [1.874, 0.763, 8.194], [1.94, 2.366, 6.153], [7.439, 5.954, 9.665], [8.196, 6.095, 11.107], [10.326, 4.081, 6.005], [7.068, 9.426, 5.7], [8.041, 10.284, 8.299], [0.317, 2.795, 8.198], [5.406, 8.66, 9.948], [2.609, 3.428, 13.174], [9.375, 7.399, 7.25], [2.1, 6.208, 6.799], [9.219, 7.242, 5.632], [4.06, 9.236, 5.959], [2.875, 1.327, 7.004], [10.004, 0.898, 12.854], [3.12, 4.274, 8.224], [8.546, 5.795, 5.307], [7.58, 3.431, 11.569], [6.667, 9.578, 12.231], [1.636, 7.568, 6.026], [9.091, 8.962, 13.643], [5.764, 4.244, 8.199], [7.515, 3.372, 9.944], [4.885, 2.147, 11.391], [8.265, 1.59, 6.135], [4.125, 8.292, 9.002], [0.49, 6.835, 10.365], [4.552, 3.044, 10.105], [7.507, 10.222, 9.82], [0.289, 7.352, 5.1], [3.415, 0.221, 5.96], [9.822, 5.887, 10.971], [2.849, 8.934, 9.763], [9.588, 9.929, 7.964], [7.959, 7.491, 11.835], [5.136, 0.632, 10.872], [3.241, 9.685, 16.115], [7.849, 1.303, 7.714], [10.303, 8.498, 8.013], [2.657, 5.803, 8.273], [1.506, 6.002, 9.424], [7.112, 9.356, 7.332], [8.732, 4.411, 6.126], [4.313, 8.902, 7.51], [8.168, 8.371, 5.098], [0.807, 1.423, 9.246], [1.048, 0.307, 14.795], [10.238, 7.96, 9.498], [4.19, 2.051, 7.65], [7.878, 3.098, 5.634], [2.812, 9.926, 14.15], [2.215, 3.809, 19.816], [7.848, 5.776, 22.256], [9.733, 10.287, 20.155], [0.761, 4.235, 25.901], [2.392, 1.293, 20.158], [4.262, 4.236, 25.901], [0.762, 9.485, 25.901], [9.514, 1.826, 23.892], [4.564, 0.509, 22.278], [3.031, 6.541, 19.965], [7.762, 9.484, 25.901], [1.315, 10.048, 20.327], [2.128, 8.569, 17.175], [6.11, 6.71, 21.693], [4.263, 9.484, 25.901], [2.413, 6.846, 21.838], [6.013, 9.802, 24.081], [6.011, 1.828, 23.892], [9.513, 9.801, 24.081], [5.985, 4.312, 20.7], [7.064, 8.396, 21.593], [1.986, 5.598, 18.618], [2.511, 8.334, 25.472], [4.259, 7.044, 25.839], [0.137, 5.608, 19.64], [9.513, 3.084, 25.474], [9.442, 1.854, 15.99], [4.263, 5.669, 24.371], [7.764, 4.235, 25.902], [7.765, 7.043, 25.842], [4.264, 1.794, 25.848], [9.371, 1.588, 21.647], [2.512, 4.553, 24.083], [9.479, 2.417, 19.69], [0.78, 1.926, 17.867], [9.513, 4.548, 24.079], [6.013, 3.084, 25.475], [9.513, 8.333, 25.472], [2.879, 5.792, 15.303], [0.762, 7.042, 25.845], [4.264, 0.422, 24.376], [2.507, 7.08, 23.888], [4.257, 6.011, 22.322], [0.763, 1.794, 25.847], [0.766, 5.775, 22.224], [5.936, 2.609, 21.934], [5.974, 10.005, 21.299], [2.514, 1.832, 23.893], [4.96, 4.48, 17.8], [9.476, 4.804, 21.449], [2.512, 3.086, 25.476], [1.588, 8.567, 21.468], [5.518, 2.986, 15.499], [2.209, 2.47, 21.839], [6.014, 4.552, 24.083], [6.013, 7.077, 23.889], [5.992, 1.118, 18.33], [6.117, 1.464, 20.31], [0.301, 3.225, 21.825], [7.639, 0.592, 22.221], [7.764, 0.419, 24.374], [0.762, 5.671, 24.372], [4.547, 0.445, 13.962], [8.16, 0.617, 18.088], [7.762, 1.793, 25.843], [0.764, 0.421, 24.375], [8.694, 7.938, 18.588], [7.765, 5.668, 24.372], [9.516, 7.077, 23.89], [6.012, 8.334, 25.471], [2.514, 9.805, 24.084], [6.422, 4.723, 18.963], [9.042, 3.002, 12.028], [4.106, 1.772, 18.004], [8.132, 3.195, 21.836], [7.371, 5.781, 17.493], [0.636, 6.798, 17.531], [1.317, 8.192, 15.229], [9.354, 6.053, 18.176], [5.961, 1.219, 14.883], [6.896, 7.9, 14.352], [3.291, 7.998, 13.547], [1.064, 2.992, 13.035], [5.445, 5.659, 15.428], [0.654, 2.287, 10.617], [9.516, 9.505, 16.184], [2.414, 2.462, 18.505], [9.702, 0.525, 14.738], [0.697, 9.597, 18.276], [9.968, 7.817, 14.955], [2.557, 4.088, 17.285], [8.318, 5.2, 19.662], [9.3, 9.646, 18.343], [3.345, 7.064, 17.679], [4.572, 8.334, 21.025], [0.818, 0.715, 22.107], [6.646, 6.931, 16.056], [2.963, 9.224, 19.042], [9.642, 4.296, 17.405], [0.2, 6.474, 13.841], [4.155, 4.312, 15.989], [4.04, 3.145, 22.014], [7.49, 4.978, 12.054], [5.691, 9.72, 19.182], [5.803, 6.584, 19.558], [4.52, 8.063, 19.121], [5.753, 7.965, 17.177], [6.001, 0.337, 16.457], [9.219, 2.533, 17.892], [7.203, 2.963, 18.165], [8.841, 6.839, 16.038], [7.657, 0.812, 14.289], [2.192, 6.557, 13.817]]}, "structure_after_r2SCAN": {"cell_angstrom": [10.5, 10.5, 31.0], "elements": "Si O Si O O O O O O Si O O O O Si Si O Si O Si O O O O Si O Si Si O O Si O O Si Si Si O O O Si O Si O O O Si Si Si Si O O O O O O O O O O O Si Si O O Si O O Si O O O O Hf O O O O O O O O O O O Hf Hf Hf O Hf O O O O O Hf Hf O O Hf O Hf O O O Hf O O O O Hf Hf O O Hf O O O O Hf Hf O O Hf Hf O O Hf O O Hf O O O Hf Hf O O O Hf O Hf O Hf O Nb O O O O O O Nb Nb O O O O O O Nb Nb O Nb O O Nb O O O Nb O O O Nb O O O O Nb O O Nb O O O Nb", "tags": "111010101100101011100001100001100000100110101101111001101110001000011100111121222112111212221112212122221211222122212111211211122111122112212222111111111111111111111111111111111111111111", "positions_angstrom": [[6.199, 9.826, 10.695], [0.697, 10.438, 10.082], [1.758, 9.403, 10.834], [9.895, 1.526, 6.027], [6.314, 2.555, 12.122], [2.95, 8.216, 5.304], [2.378, 10.093, 12.125], [3.954, 6.67, 8.729], [2.82, 4.941, 12.616], [10.564, 2.236, 12.076], [7.539, 0.433, 5.258], [5.524, 9.154, 5.229], [1.239, 7.862, 11.393], [8.316, 4.594, 7.67], [7.74, 8.495, 12.941], [4.426, 3.384, 8.552], [3.608, 2.334, 12.246], [7.231, 4.514, 8.841], [3.279, 3.23, 14.604], [0.412, 2.685, 6.57], [1.203, 8.597, 7.216], [1.874, 0.763, 8.194], [1.94, 2.366, 6.153], [7.424, 5.908, 9.676], [8.235, 6.032, 11.081], [10.326, 4.081, 6.005], [7.068, 9.426, 5.7], [8.041, 10.284, 8.299], [0.317, 2.795, 8.198], [5.422, 8.614, 9.947], [2.701, 3.368, 13.105], [9.375, 7.399, 7.25], [2.1, 6.208, 6.799], [9.219, 7.242, 5.632], [4.06, 9.236, 5.959], [2.875, 1.327, 7.004], [10.234, 0.824, 12.758], [3.12, 4.274, 8.224], [8.546, 5.795, 5.307], [7.633, 3.361, 11.55], [6.738, 9.525, 12.205], [1.636, 7.568, 6.026], [9.28, 8.918, 13.458], [5.764, 4.244, 8.199], [7.545, 3.333, 9.926], [4.921, 2.084, 11.352], [8.265, 1.59, 6.135], [4.136, 8.283, 8.994], [0.495, 6.836, 10.346], [4.597, 3.02, 10.092], [7.532, 10.195, 9.819], [0.289, 7.352, 5.1], [3.415, 0.221, 5.96], [9.854, 5.842, 10.924], [2.846, 8.935, 9.706], [9.588, 9.929, 7.964], [7.999, 7.445, 11.764], [5.177, 0.58, 10.823], [3.512, 9.434, 15.94], [7.849, 1.303, 7.714], [10.303, 8.498, 8.013], [2.657, 5.803, 8.273], [1.506, 5.998, 9.41], [7.112, 9.356, 7.332], [8.732, 4.411, 6.126], [4.313, 8.902, 7.51], [8.168, 8.371, 5.098], [0.829, 1.443, 9.243], [1.264, 0.166, 14.707], [10.226, 7.959, 9.495], [4.19, 2.051, 7.65], [7.878, 3.098, 5.634], [3.036, 9.822, 14.028], [2.55, 3.579, 19.649], [8.217, 5.572, 22.079], [10.058, 10.1, 19.972], [1.132, 4.02, 25.728], [2.735, 1.069, 19.965], [4.634, 4.02, 25.728], [1.133, 9.269, 25.729], [9.885, 1.611, 23.719], [4.897, 0.29, 22.109], [3.373, 6.301, 19.812], [8.133, 9.268, 25.728], [1.64, 9.832, 20.138], [2.426, 8.298, 17.015], [6.487, 6.501, 21.535], [4.635, 9.268, 25.729], [2.794, 6.669, 21.685], [6.384, 9.586, 23.909], [6.382, 1.613, 23.719], [9.885, 9.585, 23.908], [6.336, 4.096, 20.533], [7.408, 8.197, 21.39], [2.301, 5.369, 18.495], [2.883, 8.118, 25.3], [4.63, 6.828, 25.666], [0.446, 5.383, 19.492], [9.884, 2.869, 25.301], [9.662, 1.74, 15.84], [4.634, 5.454, 24.198], [8.136, 4.019, 25.729], [8.136, 6.827, 25.669], [4.635, 1.579, 25.676], [9.723, 1.384, 21.505], [2.883, 4.338, 23.91], [9.768, 2.252, 19.551], [1.046, 1.716, 17.723], [9.884, 4.333, 23.906], [6.384, 2.868, 25.302], [9.884, 8.118, 25.3], [3.075, 5.702, 15.171], [1.134, 6.827, 25.673], [4.635, 0.206, 24.203], [2.878, 6.864, 23.715], [4.633, 5.803, 22.15], [1.134, 1.578, 25.675], [1.157, 5.565, 22.043], [6.314, 2.407, 21.776], [6.303, 9.8, 21.132], [2.886, 1.616, 23.721], [5.24, 4.327, 17.643], [9.852, 4.599, 21.297], [2.884, 2.87, 25.304], [1.882, 8.34, 21.253], [5.734, 2.894, 15.331], [2.578, 2.241, 21.671], [6.385, 4.336, 23.911], [6.385, 6.862, 23.717], [6.308, 0.899, 18.188], [6.457, 1.264, 20.146], [0.668, 3.007, 21.662], [7.986, 0.391, 22.039], [8.135, 0.204, 24.202], [1.133, 5.455, 24.199], [4.743, 0.369, 13.828], [8.47, 0.435, 17.938], [8.134, 1.577, 25.671], [1.135, 0.206, 24.202], [9.028, 7.743, 18.436], [8.136, 5.453, 24.2], [9.887, 6.861, 23.717], [6.384, 8.119, 25.299], [2.885, 9.59, 23.912], [6.733, 4.517, 18.795], [9.076, 2.87, 12.008], [4.427, 1.592, 17.848], [8.499, 2.992, 21.702], [7.668, 5.585, 17.318], [0.959, 6.584, 17.42], [1.478, 8.025, 15.1], [9.66, 5.87, 18.037], [6.188, 1.132, 14.721], [7.156, 7.841, 14.305], [3.454, 7.901, 13.368], [1.123, 3.015, 13.032], [5.666, 5.581, 15.276], [0.748, 2.33, 10.6], [9.72, 9.356, 16.01], [2.721, 2.237, 18.334], [9.926, 0.403, 14.619], [0.999, 9.391, 18.069], [10.137, 7.704, 14.757], [2.838, 3.888, 17.132], [8.626, 5.014, 19.495], [9.617, 9.465, 18.184], [3.674, 6.817, 17.521], [4.882, 8.123, 20.877], [1.183, 0.489, 21.924], [6.922, 6.78, 15.947], [3.254, 8.972, 18.859], [9.964, 4.121, 17.24], [0.372, 6.373, 13.644], [4.403, 4.218, 15.849], [4.404, 2.916, 21.83], [7.588, 4.904, 12.058], [5.982, 9.527, 19.029], [6.131, 6.377, 19.398], [4.831, 7.827, 18.971], [6.052, 7.8, 17.093], [6.26, 0.213, 16.268], [9.515, 2.376, 17.751], [7.496, 2.786, 17.99], [9.114, 6.679, 15.883], [7.878, 0.74, 14.112], [2.366, 6.467, 13.695]]}, "run_times": ["melt and quench of 2 cells with the learned potential PET-MAD, 64 runs (186 atoms): 3,165 to 6,610 s each on 4 vCPUs (AMD EPYC, Intel Xeon).", "r²SCAN relaxation, 128 runs (186 atoms): 113 to 1,153 s each on 16 vCPUs (AMD EPYC, Intel Xeon).", "HSE06 single point, 4 runs (186 atoms): 591 to 1,228 s each on 16 vCPUs (AMD EPYC, Intel Xeon)."]}